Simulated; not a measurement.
{"formula": "PbS", "space_group": "Fm-3m", "property": "surface energy and band edges", "of": {"face": "(2 1 0)", "termination": "PbS, with PbS at 1.33 Å beneath it as cut"}, "method": {"name": "r²SCAN+rVV10 on a slab, with HSE06 for the band edges that are marked so", "program": "dft", "known_error": "In our tests on ten faces, ionisation energies were on average 0.4 eV off in HSE06 and 0.8 in r²SCAN, and up to 1.1 and 1.7 too low (MgO), and seven faces' affinities 0.3 and 0.4 eV off on average, and up to 0.9 and 1.2; the surface energy is untested."}, "notes": ["The cut breaks 15.2 Pb–S (2.97 Å) bonds per nm², for the two new faces together.", "The slab is bare and stoichiometric. A learned potential (PET-OMat) chose its cut and starting positions, from which r²SCAN+rVV10 relaxed it, with its middle held. A reconstruction may have been missed.", "The remaining notes are on the crystal's structure and ground state.", "The ground state's two gaps alone don't show whether spin–orbit coupling has inverted the bands.", "Without spin–orbit coupling, the gap in r²SCAN+rVV10 of a compound of Pb, Bi or Po can be far wider than the real one, as it is in PbTe and Bi₂Te₃.", "With spin–orbit coupling a gap in r²SCAN+rVV10 is usually too narrow, unless the bands are inverted, so it needn't be nearer the real one than the gap without."], "caution": "Some of these results are doubtful; see the notes after them.", "values": {"surface_energy_J_per_m2": 0.45, "ionisation_energy_eV": 4.38, "electron_affinity_eV": 3.8, "ionisation_energy_hse06_eV": 4.46, "electron_affinity_hse06_eV": 3.66, "gap_at_face_eV": 0.58, "tensile_surface_stress_averaged_over_directions_N_per_m": 0.1, "outer_atoms_move_out_from_slab_middle_A": {"Pb": -0.2, "S": -0.18}}, "measured": ["Measured on PbS (Fm-3m): electron affinity 4.6 eV (300 K).", "Measured on PbS (Fm-3m): ionisation energy 5 eV (photoemission threshold)."], "structure": {"cell": {"a": 5.941}, "sites": [["Pb", "4a", 0, 0, 0], ["S", "4b", 0.5, 0.5, 0.5]], "relaxed_in": "r²SCAN+rVV10", "starting_structure": "a calculated one from the Materials Project", "slab": {"atoms": 32, "thickness_A": 21.3, "surface_cell": {"a": 5.94, "b": 7.28, "gamma": 114.1}}}, "ground_state": {"method": "r²SCAN+rVV10", "program": "dft", "energy_above_hull_meV_per_atom": 0, "magnetic_order": "none"}, "notes_on_the_results": {"notes": ["The values leave out spin–orbit coupling, which takes the crystal's gap from 0.58 to 0.10 eV, and can move both band edges. If it inverts the bands, the real face may have states that cross the gap.", "Another cut of this face gives 0.5 J/m².", "The remaining notes are on the crystal's structure and ground state.", "The crystal's relaxation began in space group Pnma with 8 atoms in the primitive cell, and ended within 0.03 Å of the higher symmetry of space group Fm-3m."]}, "run_times": {"this_property": ["The learned potential PET-OMat, first guess at the structure, which DFT may not use (2 atoms): 4 s on 4 vCPUs (AMD EPYC).", "The learned potential PET-OMat, screening and relaxations of candidate slabs, 3 runs (at most 128 atoms): from 28 s (1 face) to 49 s (7 faces) on 16 vCPUs (AMD EPYC), summing to 2.0 min.", "r²SCAN+rVV10 relaxation in a fixed cell (10 atoms, 36 k-points, cell with vacuum, 5 steps): 24 s on 4 vCPUs (Intel Xeon).", "r²SCAN+rVV10 relaxation in a fixed cell, 7 runs (cell with vacuum): from 13 s (14 atoms, 36 k-points, 5 steps) to 68 s (64 atoms, 8 k-points, 6 steps) on 16 vCPUs (Intel Xeon), summing to 4.2 min.", "r²SCAN+rVV10 single point, 9 runs: from 7 s (2 atoms, 588 k-points) to 23 s (20 atoms, 12 k-points, cell with vacuum) on 4 vCPUs (Intel Xeon), summing to 2.1 min.", "r²SCAN+rVV10 single point, 7 runs (cell with vacuum): from 15 s (24 atoms, 25 k-points) to 76 s (48 atoms, 15 k-points) on 16 vCPUs (Intel Xeon), summing to 3.9 min.", "r²SCAN+rVV10 single point with band energies, 4 runs (cell with vacuum): from 13 s (14 atoms, 49 k-points, bands at 23 k-points) to 1.8 min (64 atoms, 15 k-points, bands at 18 k-points) on 16 vCPUs (Intel Xeon), summing to 4.1 min.", "r²SCAN+rVV10 single point with band energies (2 atoms, 7×7×7 k-mesh, bands at 1 k-point): 4 s on 4 vCPUs (Intel Xeon).", "HSE06 single point with band energies (2 atoms, 7×7×7 k-mesh, bands at 1 k-point): 11 s on 16 vCPUs (AMD EPYC).", "HSE06 single point, 4 runs (cell with vacuum): from 12 s (10 atoms, 16 k-points) to 4.1 min (48 atoms, 6 k-points) on 16 vCPUs (Intel Xeon), summing to 6.9 min.", "Together these used 5.8 vCPU-hours.", "These runs were for 4 cuts of its faces together."]}}